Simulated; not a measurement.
{"formula": "Ba3GaSb", "space_group": "C2/m", "property": "Bader charges", "method": {"name": "r²SCAN+rVV10, with Bader's analysis of the density", "program": "our DFT code", "known_error": "In our tests on over 100 crystals, our DFT code's and VASP's mean charges of an element differed by 0.01 e in the median, and by about 0.3 e at most, in perchlorates, where our DFT code's match a calculation with all the electrons."}, "notes": ["Sites are numbered by element in the order of the structure's list, and are given only where an element's atoms differ by 0.05 e or more.", "A Bader charge is not an oxidation state: in a salt it's usually smaller, and in an alloy it also counts how the atoms share the space.", "Our own script averages the atoms' charges, and gives any maximum of the density on a bond between two like atoms of a non-metal or metalloid to those atoms.", "Electrons between the atoms, as in an electride, count as an atom's unless the density has a maximum there.", "The values leave out spin–orbit coupling."], "caution": "The crystal's structure or ground state is in some doubt; see the notes after the results.", "values": {"mean_charges_e": {"Ba": 1.03, "Ga": -1.26, "Sb": -1.84}, "charges_of_unlike_sites_e": {"Ba1": 1.14, "Ba2": 1.18, "Ba3": 0.78}, "mean_basin_volumes_Å3": {"Ba": 36.5, "Ga": 39.3, "Sb": 55.4}}, "structure": {"cell": {"a": 18.238, "b": 4.66, "c": 9.651, "beta": 95.49}, "sites": [["Ba", "4i", 0.0482, 0, 0.1669], ["Ba", "4i", 0.2397, 0, 0.8157], ["Ba", "4i", 0.3937, 0, 0.4387], ["Ga", "4i", 0.215, 0, 0.4409], ["Sb", "4i", 0.3934, 0, 0.0785]], "relaxed_in": "r²SCAN+rVV10", "starting_structure": "a calculated one from the Alexandria database"}, "ground_state": {"method": "r²SCAN+rVV10", "program": "our DFT code", "energy_above_hull_meV_per_atom": 88, "magnetic_order": "ferromagnetic", "kind_of_order_is_decided_in_this_method": false}, "notes_on_the_results": {"notes": ["The remaining notes are on the crystal's structure and ground state.", "The crystal's relaxation began in space group P-1 with 10 atoms in the primitive cell, and ended within 0.03 Å of the higher symmetry of space group C2/m.", "The magnetic order is undecided, since a rougher run with opposed spins, which are slight within the atomic spheres, ended near or below parallel spins and wasn't followed up. DFT often gives a metal weak moments that the real one lacks, so this one's may not be real."]}, "run_times": {"this_property": ["Our DFT code, r²SCAN+rVV10 single point with Bader charges (10 atoms, 288 k-points, spin-polarised): 2.7 min on 16 vCPUs (AMD EPYC)."]}}